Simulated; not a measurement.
{"formula": "La5In3Br", "space_group": "P6_3/mcm", "property": "magnetic moments under pressure", "method": {"name": "r²SCAN, from cells of slightly less and more volume with the shape and atoms relaxed, at 0 K", "program": "dft", "known_error": "In our tests of r²SCAN on three strongly magnetic metals, the net moment's fall with pressure was within 12% of the measured one in two of them, but three times too small in YFe₂, and in 29 crystals whose d ln m/d ln V was 1 or more, another meta-GGA found no magnetic order in half, and typically differed by a factor of two in the rest."}, "caution": "Some of these results are doubtful; see the notes after them.", "structure": {"cell": {"a": 9.797, "c": 7.008}, "sites": [["La", "4d", "1/3", "2/3", 0], ["La", "6g", 0.2671, 0, 0.25], ["In", "6g", 0.6106, 0, 0.25], ["Br", "2b", 0, 0, 0]], "relaxed_in": "r²SCAN", "starting_structure": "a measured one from the Crystallography Open Database"}, "values": {"log_moment_slope_with_log_volume": -1.04, "hydrostatic_bulk_modulus_GPa": 44.1}, "ground_state": {"method": "r²SCAN", "program": "dft", "energy_above_hull_meV_per_atom": 0, "magnetic_order": "antiferromagnetic"}, "notes_on_the_results": {"notes": ["With 2% less and more volume (steps of 0.02 in ln V), and the shape and atoms relaxed, in the same magnetic order, the pressure changes by +0.91 and −0.85 GPa, which is a bulk modulus of 44.1 GPa. Each 1% of volume changes a by 0.22% and c by 0.56%.", "The integral of the spin density's size, which is 0.19 μB per atom, changes by +2.14% when squeezed and by −2.04% when stretched, so d ln m/d ln V is −1.04.", "Its elastic constants didn't settle whether the structure is mechanically stable, and these results are for it with its symmetry kept.", "The remaining notes are on the crystal's structure and ground state.", "DFT often gives a metal weak moments that the real one lacks, so this one's may not be real."]}, "run_times": {"this_property": ["r²SCAN relaxation in a fixed cell, 7 runs (18 atoms, 175 k-points, spin-polarised): from 96 s (1 step) to 3.0 min (3 steps) on 16 vCPUs (AMD EPYC), summing to 15 min."]}}